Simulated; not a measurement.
{"formula": "Ba3Ta6Si4O26", "space_group": "P-62m", "property": "infrared spectrum", "method": {"name": "r²SCAN, from the harmonic vibrations at Γ and the Born charges", "program": "dft", "known_error": "In our tests of r²SCAN on 200 measured infrared and Raman lines of 41 crystals, half of the frequencies were within 1.6% and nine in ten within 7%, soft ones worst, but no intensity was compared with a measurement."}, "notes": ["By symmetry, the optical modes are 11A1′ + 17E″, seen in Raman spectra alone; 11A2″, seen in infrared spectra alone; 21E′, seen in both Raman and infrared spectra; and 7A1″ + 9A2′, seen in neither.", "Only a few kinds of bond are examined in naming a mode's motion, so it may also stretch others.", "The lines are at their harmonic, transverse frequencies. Stability away from Γ wasn't calculated. Intensities are areas, averaged over directions and for a mole of the formula as it's written. A relative one has the largest as 100, and is null where symmetry forbids the line. Brackets give the direction of the field that is absorbed. Only the main shares of the kinetic energy are given.", "The values leave out spin–orbit coupling.", "The remaining notes are on the crystal's structure and ground state.", "In a wide-gap oxide of Ti, V, Nb, Ta, Mo or W, the gap in r²SCAN is typically 0 to 15% below the measured edge of absorption, by our tests."], "structure": {"cell": {"a": 9.034, "c": 7.737}, "sites": [["Ba", "3f", 0.3972, 0, 0], ["Ta", "6i", 0.7618, 0, 0.256], ["Si", "4h", "1/3", "2/3", 0.2933], ["O", "2d", "1/3", "2/3", 0.5], ["O", "3f", 0.773, 0, 0], ["O", "3g", 0.7197, 0, 0.5], ["O", "6i", 0.1786, 0, 0.2676], ["O", "12l", 0.1826, 0.6948, 0.2151]], "relaxed_in": "r²SCAN", "starting_structure": "a measured one from the Crystallography Open Database"}, "values": {"infrared_active_lines": 32, "strongest_line_cm-1": 753, "its_intensity_km_per_mol": 12743, "total_intensity_km_per_mol": 58979, "highest_polar_longitudinal_frequency_cm-1": 1233, "lines": [{"frequency_cm-1": 34, "symmetry": "E″", "relative_intensity": null, "raman_active": true, "kinetic_energy": "Ta 99%"}, {"frequency_cm-1": 63, "symmetry": "A2″ (∥ c)", "relative_intensity": 33, "raman_active": false, "kinetic_energy": "Ta 47%, Ba 23%, O 22%"}, {"frequency_cm-1": 80, "symmetry": "A2′", "relative_intensity": null, "raman_active": false, "kinetic_energy": "Ba 76%, Ta 23%"}, {"frequency_cm-1": 80, "symmetry": "E′ (⊥ c)", "relative_intensity": 5, "raman_active": true, "kinetic_energy": "Ba 84%"}, {"frequency_cm-1": 81, "symmetry": "E″", "relative_intensity": null, "raman_active": true, "kinetic_energy": "Ta 70%"}, {"frequency_cm-1": 83, "symmetry": "A1′", "relative_intensity": null, "raman_active": true, "kinetic_energy": "Ba 96%"}, {"frequency_cm-1": 89, "symmetry": "E″", "relative_intensity": null, "raman_active": true, "kinetic_energy": "Ba 80%, Ta 17%"}, {"frequency_cm-1": 91, "symmetry": "E′ (⊥ c)", "relative_intensity": 2, "raman_active": true, "kinetic_energy": "Ba 77%"}, {"frequency_cm-1": 97, "symmetry": "E′ (⊥ c)", "relative_intensity": 0, "raman_active": true, "kinetic_energy": "O 70%, Ta 20%"}, {"frequency_cm-1": 125, "symmetry": "A1″", "relative_intensity": null, "raman_active": false, "kinetic_energy": "Ta 80%, O 19%"}, {"frequency_cm-1": 128, "symmetry": "A2′", "relative_intensity": null, "raman_active": false, "kinetic_energy": "Ta 50%, O 34%, Ba 16%"}, {"frequency_cm-1": 135, "symmetry": "E′ (⊥ c)", "relative_intensity": 1, "raman_active": true, "kinetic_energy": "O 70%, Ta 18%"}, {"frequency_cm-1": 139, "symmetry": "A2″ (∥ c)", "relative_intensity": 28, "raman_active": false, "kinetic_energy": "Ba 56%, O 35%"}, {"frequency_cm-1": 151, "symmetry": "E′ (⊥ c)", "relative_intensity": 5, "raman_active": true, "kinetic_energy": "O 68%, Ta 28%"}, {"frequency_cm-1": 156, "symmetry": "E″", "relative_intensity": null, "raman_active": true, "kinetic_energy": "Ta 65%, O 26%"}, {"frequency_cm-1": 157, "symmetry": "A1″", "relative_intensity": null, "raman_active": false, "kinetic_energy": "O 77%, Si 16%"}, {"frequency_cm-1": 158, "symmetry": "A1′", "relative_intensity": null, "raman_active": true, "kinetic_energy": "O 70%, Ta 28%"}, {"frequency_cm-1": 162, "symmetry": "A2′", "relative_intensity": null, "raman_active": false, "kinetic_energy": "O 88%", "motion": "turns Si₂O₇ groups"}, {"frequency_cm-1": 185, "symmetry": "E′ (⊥ c)", "relative_intensity": 0, "raman_active": true, "kinetic_energy": "O 76%, Ta 20%"}, {"frequency_cm-1": 186, "symmetry": "A1″", "relative_intensity": null, "raman_active": false, "kinetic_energy": "O 67%, Si 21%", "motion": "shifts Si₂O₇ groups"}, {"frequency_cm-1": 193, "symmetry": "A1′", "relative_intensity": null, "raman_active": true, "kinetic_energy": "Ta 65%, O 35%"}, {"frequency_cm-1": 203, "symmetry": "A2″ (∥ c)", "relative_intensity": 2, "raman_active": false, "kinetic_energy": "Ta 58%, O 38%"}, {"frequency_cm-1": 231, "symmetry": "A1′", "relative_intensity": null, "raman_active": true, "kinetic_energy": "O 97%", "motion": "turns Si₂O₇ groups"}, {"frequency_cm-1": 232, "symmetry": "E′ (⊥ c)", "relative_intensity": 40, "raman_active": true, "kinetic_energy": "O 73%, Ta 23%"}, {"frequency_cm-1": 233, "symmetry": "E″", "relative_intensity": null, "raman_active": true, "kinetic_energy": "O 87%"}, {"frequency_cm-1": 242, "symmetry": "A2″ (∥ c)", "relative_intensity": 5, "raman_active": false, "kinetic_energy": "O 84%", "motion": "bends Si₂O₇ groups"}, {"frequency_cm-1": 244, "symmetry": "E″", "relative_intensity": null, "raman_active": true, "kinetic_energy": "O 91%"}, {"frequency_cm-1": 247, "symmetry": "A2′", "relative_intensity": null, "raman_active": false, "kinetic_energy": "O 86%"}, {"frequency_cm-1": 251, "symmetry": "E′ (⊥ c)", "relative_intensity": 7, "raman_active": true, "kinetic_energy": "O 84%"}, {"frequency_cm-1": 269, "symmetry": "E′ (⊥ c)", "relative_intensity": 0, "raman_active": true, "kinetic_energy": "O 72%, Ta 25%"}, {"frequency_cm-1": 272, "symmetry": "A1′", "relative_intensity": null, "raman_active": true, "kinetic_energy": "Ta 50%, O 48%"}, {"frequency_cm-1": 278, "symmetry": "A2″ (∥ c)", "relative_intensity": 15, "raman_active": false, "kinetic_energy": "O 69%, Ta 27%"}, {"frequency_cm-1": 282, "symmetry": "E″", "relative_intensity": null, "raman_active": true, "kinetic_energy": "O 75%, Ta 21%", "motion": "turns Si₂O₇ groups"}, {"frequency_cm-1": 286, "symmetry": "A2′", "relative_intensity": null, "raman_active": false, "kinetic_energy": "O 90%"}, {"frequency_cm-1": 294, "symmetry": "E′ (⊥ c)", "relative_intensity": 20, "raman_active": true, "kinetic_energy": "O 70%, Ta 26%"}, {"frequency_cm-1": 302, "symmetry": "E″", "relative_intensity": null, "raman_active": true, "kinetic_energy": "O 92%", "motion": "bends Si₂O₇ groups"}, {"frequency_cm-1": 308, "symmetry": "E′ (⊥ c)", "relative_intensity": 14, "raman_active": true, "kinetic_energy": "O 76%, Ta 23%"}, {"frequency_cm-1": 313, "symmetry": "E′ (⊥ c)", "relative_intensity": 2, "raman_active": true, "kinetic_energy": "O 98%"}, {"frequency_cm-1": 319, "symmetry": "E″", "relative_intensity": null, "raman_active": true, "kinetic_energy": "O 90%", "motion": "bends Si₂O₇ groups"}, {"frequency_cm-1": 362, "symmetry": "E′ (⊥ c)", "relative_intensity": 1, "raman_active": true, "kinetic_energy": "O 95%"}, {"frequency_cm-1": 369, "symmetry": "E″", "relative_intensity": null, "raman_active": true, "kinetic_energy": "O 82%"}, {"frequency_cm-1": 378, "symmetry": "A1′", "relative_intensity": null, "raman_active": true, "kinetic_energy": "O 70%, Ta 29%"}, {"frequency_cm-1": 386, "symmetry": "E′ (⊥ c)", "relative_intensity": 7, "raman_active": true, "kinetic_energy": "O 73%, Si 15%"}, {"frequency_cm-1": 393, "symmetry": "A2′", "relative_intensity": null, "raman_active": false, "kinetic_energy": "O 92%", "motion": "bends Si₂O₇ groups"}, {"frequency_cm-1": 406, "symmetry": "A1′", "relative_intensity": null, "raman_active": true, "kinetic_energy": "O 85%"}, {"frequency_cm-1": 412, "symmetry": "A2″ (∥ c)", "relative_intensity": 0, "raman_active": false, "kinetic_energy": "O 97%"}, {"frequency_cm-1": 421, "symmetry": "A1′", "relative_intensity": null, "raman_active": true, "kinetic_energy": "O 87%"}, {"frequency_cm-1": 422, "symmetry": "E′ (⊥ c)", "relative_intensity": 0, "raman_active": true, "kinetic_energy": "O 96%"}, {"frequency_cm-1": 430, "symmetry": "E′ (⊥ c)", "relative_intensity": 0, "raman_active": true, "kinetic_energy": "O 93%", "motion": "bends Si₂O₇ groups"}, {"frequency_cm-1": 431, "symmetry": "A1′", "relative_intensity": null, "raman_active": true, "kinetic_energy": "O 94%"}, {"frequency_cm-1": 481, "symmetry": "A2″ (∥ c)", "relative_intensity": 55, "raman_active": false, "kinetic_energy": "O 64%, Si 34%", "motion": "bends Si₂O₇ groups"}, {"frequency_cm-1": 496, "symmetry": "A1″", "relative_intensity": null, "raman_active": false, "kinetic_energy": "O 62%, Si 37%", "motion": "bends Si₂O₇ groups"}, {"frequency_cm-1": 497, "symmetry": "E″", "relative_intensity": null, "raman_active": true, "kinetic_energy": "O 76%, Si 22%", "motion": "bends Si₂O₇ groups"}, {"frequency_cm-1": 509, "symmetry": "E″", "relative_intensity": null, "raman_active": true, "kinetic_energy": "O 62%, Si 35%", "motion": "bends Si₂O₇ groups"}, {"frequency_cm-1": 517, "symmetry": "E′ (⊥ c)", "relative_intensity": 2, "raman_active": true, "kinetic_energy": "O 55%, Si 43%", "motion": "bends Si₂O₇ groups"}, {"frequency_cm-1": 524, "symmetry": "E″", "relative_intensity": null, "raman_active": true, "kinetic_energy": "O 74%, Si 23%", "motion": "stretches Ta–O"}, {"frequency_cm-1": 539, "symmetry": "A2″ (∥ c)", "relative_intensity": 36, "raman_active": false, "kinetic_energy": "O 95%", "motion": "stretches Ta–O"}, {"frequency_cm-1": 550, "symmetry": "E′ (⊥ c)", "relative_intensity": 1, "raman_active": true, "kinetic_energy": "O 66%, Si 28%", "motion": "bends Si₂O₇ groups"}, {"frequency_cm-1": 620, "symmetry": "A1″", "relative_intensity": null, "raman_active": false, "kinetic_energy": "O 99%", "motion": "stretches Ta–O"}, {"frequency_cm-1": 623, "symmetry": "E″", "relative_intensity": null, "raman_active": true, "kinetic_energy": "O 98%", "motion": "stretches Ta–O"}, {"frequency_cm-1": 638, "symmetry": "A2′", "relative_intensity": null, "raman_active": false, "kinetic_energy": "O 99%", "motion": "stretches Ta–O"}, {"frequency_cm-1": 726, "symmetry": "A2′", "relative_intensity": null, "raman_active": false, "kinetic_energy": "Si 68%, O 31%", "motion": "stretches Si–O symmetrically"}, {"frequency_cm-1": 740, "symmetry": "A1′", "relative_intensity": null, "raman_active": true, "kinetic_energy": "Si 67%, O 32%", "motion": "stretches Si–O symmetrically"}, {"frequency_cm-1": 753, "symmetry": "E′ (⊥ c)", "relative_intensity": 100, "raman_active": true, "kinetic_energy": "O 88%", "motion": "stretches Ta–O"}, {"frequency_cm-1": 836, "symmetry": "E″", "relative_intensity": null, "raman_active": true, "kinetic_energy": "O 82%, Si 18%", "motion": "stretches Ta–O"}, {"frequency_cm-1": 859, "symmetry": "A2″ (∥ c)", "relative_intensity": 0, "raman_active": false, "kinetic_energy": "O 96%", "motion": "stretches Ta–O"}, {"frequency_cm-1": 912, "symmetry": "E″", "relative_intensity": null, "raman_active": true, "kinetic_energy": "O 64%, Si 35%", "motion": "stretches Si–O antisymmetrically"}, {"frequency_cm-1": 919, "symmetry": "E′ (⊥ c)", "relative_intensity": 46, "raman_active": true, "kinetic_energy": "O 64%, Si 36%", "motion": "stretches Si–O antisymmetrically"}, {"frequency_cm-1": 931, "symmetry": "A1″", "relative_intensity": null, "raman_active": false, "kinetic_energy": "O 92%", "motion": "stretches Si–O symmetrically"}, {"frequency_cm-1": 987, "symmetry": "A2″ (∥ c)", "relative_intensity": 3, "raman_active": false, "kinetic_energy": "O 96%", "motion": "stretches Si–O symmetrically"}, {"frequency_cm-1": 1002, "symmetry": "A2′", "relative_intensity": null, "raman_active": false, "kinetic_energy": "O 79%, Si 21%", "motion": "stretches Si–O symmetrically"}, {"frequency_cm-1": 1021, "symmetry": "A1′", "relative_intensity": null, "raman_active": true, "kinetic_energy": "O 80%, Si 20%", "motion": "stretches Si–O symmetrically"}, {"frequency_cm-1": 1025, "symmetry": "E″", "relative_intensity": null, "raman_active": true, "kinetic_energy": "O 83%, Si 17%", "motion": "stretches Si–O antisymmetrically"}, {"frequency_cm-1": 1030, "symmetry": "E′ (⊥ c)", "relative_intensity": 11, "raman_active": true, "kinetic_energy": "O 75%, Si 24%", "motion": "stretches Si–O antisymmetrically"}, {"frequency_cm-1": 1188, "symmetry": "A1″", "relative_intensity": null, "raman_active": false, "kinetic_energy": "O 83%, Si 17%", "motion": "stretches Si–O antisymmetrically"}, {"frequency_cm-1": 1196, "symmetry": "A2″ (∥ c)", "relative_intensity": 20, "raman_active": false, "kinetic_energy": "O 82%, Si 18%", "motion": "stretches Si–O antisymmetrically"}]}, "ground_state": {"method": "r²SCAN", "program": "dft", "energy_above_hull_meV_per_atom": 0, "magnetic_order": "none"}, "notes_on_the_results": {"notes": ["The Born charges, as means over directions and each element's atoms, are 2.72 for Ba, 7.30 for Ta, 3.93 for Si and −2.60 for O. A line's dipole needn't follow from the mean Born charges, since their principal values run from 6.00 to 8.89 for Ta and from −7.13 to −0.96 for O."]}, "run_times": {"this_property": ["r²SCAN DFPT Γ-point phonons, permittivity and Born charges with their ground state (39 atoms, 3×3×3 k-mesh, further k-points of its own for the field's response): 3.0 min on 16 vCPUs (AMD EPYC)."]}}